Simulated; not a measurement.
{"formula": "Ca3Ga3TaSi2O14", "space_group": "P321", "property": "the elastic constants, and the bulk, shear and Young's moduli", "method": {"name": "small strains, starting from the crystal as relaxed in PBEsol", "program": "our DFT code", "run_in": "PBEsol", "as_run": ["Our DFT code strained the relaxed crystal, in PBEsol."], "in_general": "The cell is strained slightly along each independent direction, its atoms are relaxed, and the elastic constants are read from the stresses, in the ground state's own method and magnetic order. The moduli are Hill's means for a dense polycrystal at 0 K. They say how a perfect crystal gives at first, and nothing of when it yields or breaks. Our DFT code, VASP or ABINIT gives the forces and stresses, and our own scripts fit the constants to them. Outside our DFT code they also relax the atoms, and they correct VASP's stress for its cutoff."}, "notes": ["Our DFT code strained the relaxed crystal, in PBEsol."], "structure": {"cell": {"a": 8.085, "c": 4.972}, "sites": [["Ca", "3e", 0.4234, 0, 0], ["Ga", "3f", 0.7461, 0, 0.5], ["Ta", "1a", 0, 0, 0], ["Si", "2d", "1/3", "2/3", 0.5512], ["O", "2d", "1/3", "2/3", 0.2286], ["O", "6g", 0.082, 0.2253, 0.2364], ["O", "6g", 0.1541, 0.6782, 0.6934]], "relaxed_in": "PBEsol", "starting_structure": "a measured one from the Crystallography Open Database"}, "values": {"bulk_modulus_in_GPa": 108, "shear_modulus_in_GPa": 34, "Young's_modulus_in_GPa": 92}, "notes_on_the_results": {"notes": ["Elastic constants in GPa (atoms relaxed under strains of about 1%, x along a and y in the plane of a and b): C₁₁ = 150, C₁₂ = 76.2, C₁₃ = 78.3, C₃₃ = 221, C₄₄ = 23.1, C₁₄ = 0.1.", "A polycrystal, by Hill's mean: bulk modulus 108 GPa, shear modulus 33.8 GPa, Young's modulus 91.8 GPa, Poisson's ratio 0.36."]}, "run_times": {"this_calculation": ["Our DFT code, PBEsol relaxation in a fixed cell for the elastic constants, 4 runs (23 atoms, 72 k-points): from 32 s to 85 s (both of those: 8 steps) on 16 vCPUs (AMD EPYC), summing to 3.6 min.", "Our DFT code, PBEsol relaxation in a fixed cell for the elastic constants (23 atoms, 72 k-points, 1 step): 14 s on 4 vCPUs (Intel Xeon).", "Together these used 58 vCPU-minutes."]}}